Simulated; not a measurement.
{"fragment": "SiHF2", "formula": "SiHF2", "face": "Ir(100)", "about": "Part of a network of reactions for the thermal atomic layer deposition of Ir on itself. The slab was cut from the crystal at rev-vdW-DF2's lattice (a = 3.859 Å), and is 7.7 Å thick, with its lowest 60% of atoms held. In rev-vdW-DF2 its surface energy is 22% above that of the lowest face that was tried, (111). In rev-vdW-DF2's tests of this slab with Cl, CO and an adatom, a finer k-mesh than the energies' moved an energy of adsorption by up to 0.009 eV (0.5%), a wider cell (where the site was the same) by 0.02 eV (0.9%), and more held layers by 0.06 eV (3.3%), where the percentages are of those energies' mean size. This face is as it was cut. A real clean Ir(100) takes on a denser, nearly hexagonal top layer, which many adsorbates undo, and which wasn't calculated.", "method": "Plane-wave PAW DFT. rev-vdW-DF2 made the structures and vibrations, from starts that learned potentials proposed, and r²SCAN+rVV10, optB88-vdW and RPBE are single points on those structures. optB88-vdW is close kin to rev-vdW-DF2, so their agreement shows little, and RPBE has no dispersion, so it binds large fragments too weakly. A star marks what is adsorbed. Each fragment is alone in its cell on a clean face, where a film that grows is crowded and rough. Energies are electronic, with no zero-point energy unless they say so. The slab is Ir80, with its lowest 48 atoms held, in a cell of 1.19 nm² by 25 Å, with a dipole correction. Its k-mesh is 2×2 shifted for structures and 3×3 shifted for energies, which are extrapolated from a Gaussian smearing of 0.2 eV. Each energy had a search for lower electronic states. rev-vdW-DF2's also tested for a magnet, and the other methods have spin only where it found one. Free molecules and solids were relaxed in rev-vdW-DF2 too, in cells and meshes of their own, and each method has one cutoff for them and the slab. Atoms count as bonded within 1.22 times the sum of their covalent radii plus 0.1 Å, and hollows of different stacking aren't told apart. Wavenumbers are with the slab held still, so by the reduced mass the stretch of a bond to one of its atoms is too low, by up to about half where that atom is much the lighter.", "search": "The learned potential PET-MAD relaxed 112 starts, which were made by docking it at random sites. It then tried 64 changes to the lowest. Another learned potential relaxed 144 more starts. DFT relaxed 5 of the proposed structures.", "known_errors": ["Against 9 binding energies of H, O and small molecules on Ru, Rh and Ir, derived from measurements, the mean absolute error was 0.33 eV (29% of the mean size) in rev-vdW-DF2, 0.49 (43%) in r²SCAN+rVV10, 0.33 (29%) in optB88-vdW and 0.29 (25%) in RPBE. In rev-vdW-DF2, all of them were too strong. RPBE's error is mostly that of NH₃ and two alkanes, which it binds too weakly or not at all. In rev-vdW-DF2, 7 differences between them of over 0.2 eV (0.61 on average) were 25% off, and 100% had the right sign. So rev-vdW-DF2 missed our pass mark (0.2 eV and 25%, with differences under 50% off and 85% right in sign). Trends between faces are barely tested. No measured case had a halogen, a precursor or a large ligand, or was on Mo or a compound.", "A random 75 early fragments were searched again, about three times as hard and from another seed. In rev-vdW-DF2 that found a state over 0.1 eV lower (3% of a mean formation energy) in 6 of them, by at most 0.8 eV. The larger ones among them had had about 50 to 65 starts on PET-MAD, where later ones have 112."], "first_starts_that_became_something_else_on_PET-MAD": {"SiF2* + H*": 81, "SiHF* + F*": 3}, "formation_energy_eV": {"reaction": "2 HF(g) + SiH4(g) → SiHF2* + 2.5 H2(g)", "rev-vdW-DF2": -3.84, "r²SCAN+rVV10": -4.21, "optB88-vdW": -3.97, "RPBE": -3.08, "range": "1.13 eV, 30% of their mean size (0.37 eV without RPBE)", "signs": "agree"}, "in_rev-vdW-DF2": {"bonded": "Si to 1 Ir", "bonds_to_the_slab_Å": {"Si2–Ir(s)": [2.36]}, "own_bonds_Å": {"F1–Si2": 1.61, "Si2–H3": 1.49, "Si2–F4": 1.61}, "bader_charge_e": 0.39, "bader_charges_e": {"F1": -0.86, "Si2": 2.73, "H3": -0.63, "F4": -0.86}, "work_function_eV": {"clean": 5.81, "with_it": 6.09}, "d_band_centre_of_the_bonded_atoms_when_clean_eV": -2.02, "largest_move_of_a_slab_atom_Å": 0.04, "wavenumbers_cm-1": "18 31 35 153 167 307 342 768 772 787 842 2154", "structure_Å": "F1 0.00 0.00 2.97; Si2 -0.30 1.48 2.39; H3 0.64 2.39 3.10; F4 -1.77 1.84 2.96; Ir(s) -0.23 1.54 0.04"}, "run_times": ["a search for a fragment's poses with the learned potential PET-MAD (84 atoms): 629 s on 16 vCPUs (AMD EPYC).", "relaxations with a learned potential, and not DFT (84 atoms): 15 s on one shared H100.", "rev-vdW-DF2 relaxation of a slab, 6 runs (80 to 84 atoms): 58 to 195 s each on 16 vCPUs (AMD EPYC, Intel Xeon).", "rev-vdW-DF2 single point on a slab, with a search for lower electronic states, 3 runs (80 to 84 atoms): 29 to 641 s each on 16 vCPUs (AMD EPYC, Intel Xeon).", "r²SCAN+rVV10 single point on a slab, with a search for lower electronic states, 2 runs (80 to 84 atoms): 193 to 685 s each on 16 vCPUs (AMD EPYC, Intel Xeon).", "optB88-vdW single point on a slab, with a search for lower electronic states, 2 runs (80 to 84 atoms): 49 to 74 s each on 16 vCPUs (AMD EPYC).", "RPBE single point on a slab, with a search for lower electronic states, 2 runs (80 to 84 atoms): 48 to 56 s each on 16 vCPUs (AMD EPYC).", "rev-vdW-DF2 force constants of an adsorbate by finite differences in the DFT code (84 atoms): 553 s on 16 vCPUs (AMD EPYC)."]}